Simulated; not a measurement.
{"formula": "Cr2Mn4Zn3C3", "space_group": "C2/c", "property": "Bader charges", "method": {"name": "r²SCAN, with Bader's analysis of the density", "program": "our DFT code", "known_error": "In our tests on over 100 crystals, our DFT code's and VASP's mean charges of an element differed by 0.01 e in the median, and by about 0.3 e at most, in perchlorates, where our DFT code's match a calculation with all the electrons."}, "notes": ["A Bader charge is not an oxidation state: in a salt it's usually smaller, and in an alloy it also counts how the atoms share the space.", "Our own script averages the atoms' charges, and gives any maximum of the density on a bond between two like atoms of a non-metal or metalloid to those atoms.", "Electrons between the atoms, as in an electride, count as an atom's unless the density has a maximum there.", "The remaining notes are on the crystal's structure and ground state.", "r²SCAN puts the magnetic metals Cr, Fe and Co too low in energy beside many of their compounds, so one that has been made can seem unstable, most of all where that element is among its competing phases.", "r²SCAN can give a metal moments that are too large, or that the real one lacks, and can choose the wrong order."], "values": {"mean_charges_e": {"Cr": 0.99, "Mn": 0.78, "Zn": -0.25, "C": -1.45}, "mean_basin_volumes_Å3": {"Cr": 10.1, "Mn": 10.3, "Zn": 15.5, "C": 9.6}}, "structure": {"cell": {"a": 8.636, "b": 4.91, "c": 13.219, "beta": 102.49}, "sites": [["Cr", "8f", 0.055, 0.0834, 0.9151], ["Mn", "8f", 0.1124, 0.4188, 0.084], ["Mn", "8f", 0.2191, 0.4165, 0.4106], ["Zn", "4e", 0, 0.5694, 0.25], ["Zn", "8f", 0.1731, 0.0894, 0.2496], ["C", "4c", 0.25, 0.25, 0], ["C", "8f", 0.0838, 0.2485, 0.4997]], "relaxed_in": "r²SCAN", "starting_structure": "a calculated one from the Open Quantum Materials Database"}, "ground_state": {"method": "r²SCAN", "program": "our DFT code", "energy_above_hull_meV_per_atom": 45, "magnetic_order": "antiferromagnetic"}, "run_times": {"this_property": ["Our DFT code, r²SCAN single point with Bader charges (24 atoms, 363 k-points, spin-polarised): 7.9 min on 16 vCPUs (Intel Xeon)."]}}